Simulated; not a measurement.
{"formula": "Ba3Al2Sn2", "space_group": "Immm", "property": "surface energy and work function", "of": {"face": "(0 1 3)", "termination": "Ba, with Al at 0.58 Å beneath it as cut"}, "method": {"name": "r²SCAN on a slab", "program": "dft", "known_error": "In our r²SCAN tests, work functions were 0.2 eV too low on average and up to 0.7 (37 faces of 16 crystals), and five elements' mean surface energies within 21% of measurement; compounds' are untested."}, "notes": ["The surface stress is rough: in our test on one face of a metal, it went from 0.8 to 1.9 N/m with the mesh and the thickness.", "The cut breaks 10.0 Ba–Al (3.63 to 3.73 Å), 10.0 Ba–Ba (4.42 to 4.50 Å), 10.0 Ba–Sn (3.64 to 3.86 Å) and 1.7 Al–Al (2.55 Å) bonds per nm², for the two new faces together.", "The slab is bare and stoichiometric. A learned potential (PET-OMat) chose its cut and starting positions, from which r²SCAN relaxed it. A reconstruction may have been missed, and no other thickness was tried.", "The values leave out spin–orbit coupling."], "structure": {"cell": {"a": 4.614, "b": 5.286, "c": 20.721}, "sites": [["Ba", "2a", 0, 0, 0], ["Ba", "4j", 0.5, 0, 0.182], ["Al", "4i", 0, 0, 0.4385], ["Sn", "4j", 0.5, 0, 0.3644]], "relaxed_in": "r²SCAN", "starting_structure": "a measured one from the Crystallography Open Database", "slab": {"atoms": 28, "thickness_A": 16.8, "surface_cell": {"a": 4.61, "b": 13.25, "gamma": 80.0}}}, "values": {"surface_energy_J_per_m2": 0.69, "work_function_eV": 2.03, "tensile_surface_stress_averaged_over_directions_N_per_m": 0.4, "outer_atoms_move_out_from_slab_middle_A": {"Ba": -0.2}}, "ground_state": {"method": "r²SCAN", "program": "dft", "energy_above_hull_meV_per_atom": 0, "magnetic_order": "none"}, "notes_on_the_results": {"notes": ["Another cut of this face gives 0.8 J/m²."]}, "run_times": {"this_property": ["The learned potential PET-OMat, first guess at the structure, which DFT may not use (7 atoms): 10 s on 4 vCPUs (AMD EPYC).", "The learned potential PET-OMat, screening and relaxations of candidate slabs, 3 runs (at most 112 atoms): from 39 s (1 face) to 2.9 min (13 faces) on 16 vCPUs (AMD EPYC), summing to 4.2 min.", "r²SCAN relaxation in a fixed cell, 5 runs (cell with vacuum): from 17 s (14 atoms, 56 k-points, 4 steps) to 2.4 min (56 atoms, 16 k-points, 5 steps) on 16 vCPUs (AMD EPYC), summing to 6.3 min.", "r²SCAN single point, 10 runs: from 14 s (14 atoms, 132 k-points, cell with vacuum) to 1.8 min (56 atoms, 36 k-points, cell with vacuum) on 16 vCPUs (AMD EPYC), summing to 7.2 min.", "Together these used 4.7 vCPU-hours.", "These runs were for 5 cuts of its faces together."]}}